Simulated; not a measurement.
{"formula": "SrIrAs2", "space_group": "Cmcm", "property": "relaxed structure and formation energy", "method": {"name": "r²SCAN", "program": "dft", "known_error": "On compounds other than oxides and halides in our tests, it missed measured formation enthalpies by 0.06 eV per atom and volumes by 1.6% on average. Its competing phases and elements may have used any of our builds. Put on one zero, their energies agreed within 0.13 meV per atom in nine of ten, but about one magnetic run in fifty ended in another state."}, "notes": ["A learned potential took the relaxation's first steps, and DFT finished it. No distortion of lower symmetry was looked for, except any that an order of spins or orbitals brings, so the crystal may be unstable against one.", "The values with spin–orbit coupling rest on a further run, with no atom moved. All the others leave it out.", "The hull is built from a list of measured and predicted phases of these elements, in the same method. Most of those were relaxed by a learned potential and then loosely by DFT, which in a few left the potential's cell as it was.", "In our tests the cohesive energies of 22 transition metals missed by 0.4 eV per atom on average, and a compound carries its elements' errors in proportion.", "The states at the Fermi level are averaged over about 0.1 eV.", "A label such as As1 counts that element's sites, in the structure's order.", "The formation energy is relative to fcc Sr (ferromagnetic in r²SCAN, unlike the real metal; the moments lower that metal by about 8 meV per Sr atom), fcc Ir and black As (not its usual form).", "Our list of phases has no other structure of this formula, so none was compared."], "structure": {"cell": {"a": 4.457, "b": 16.787, "c": 4.58}, "sites": [["Sr", "4c", 0, 0.1057, 0.25], ["Ir", "4c", 0, 0.313, 0.25], ["As", "4c", 0, 0.4578, 0.25], ["As", "4c", 0, 0.7467, 0.25]], "relaxed_in": "r²SCAN", "before_relaxation": {"source": "a calculated one from the Alexandria database", "space_group": "Cmcm", "cell": {"a": 4.397, "b": 16.965, "c": 4.674}, "sites": [["Sr", "4c", 0, 0.1055, 0.25], ["Ir", "4c", 0, 0.3148, 0.25], ["As", "4c", 0, 0.4595, 0.25], ["As", "4c", 0, 0.7425, 0.25]]}}, "values": {"formation_energy_eV_per_atom": -0.819, "energy_above_hull_meV_per_atom": 52, "cohesive_energy_eV_per_atom": 4.48, "band_gap_eV": 0.0, "states_at_fermi_level_per_eV_per_atom": 0.4, "unenhanced_sommerfeld_coefficient_mJ_per_K2_per_mol_of_atoms": 0.94, "density_g_per_cm3": 8.33, "volume_Å3_per_atom": 21.42, "magnetic_order": "none", "formation_energy_with_spin_orbit_eV_per_atom": -0.814, "band_gap_with_spin_orbit_eV": 0.0, "states_at_fermi_level_with_spin_orbit_per_eV_per_atom": 0.39, "dimensions_of_bonding": 3, "is_polar": false, "nearest_neighbours_Å": {"Ir–As": 2.43, "Sr–As": 3.25}, "neighbours": {"Sr": "10 As (2 at 3.25, 2 at 3.34 and 6 at 3.37 Å)", "Ir": "5 As (1 at 2.43, 2 at 2.49 and 2 at 2.50 Å) [IrAs₅ square pyramid]", "As1": "1 Ir at 2.43 Å, 2 As at 2.69 Å and 6 Sr (2 at 3.34 and 4 at 3.37 Å)", "As2": "4 Ir (2 at 2.49 and 2 at 2.50 Å) and 4 Sr (2 at 3.25 and 2 at 3.37 Å)"}, "shortest_distances_of_other_pairs_Å": {"Sr–Ir": 3.47, "Ir–Ir": 3.83}, "lowest_mixture_of_other_formulas": [{"formula": "SrIr2As2", "space_group": "P3_221", "share_of_atoms": 0.417, "formation_energy_eV_per_atom": -0.725, "structure_is_by_analogy": true}, {"formula": "SrAs", "space_group": "P-62m", "share_of_atoms": 0.333, "formation_energy_eV_per_atom": -1.291, "structure_is_from": "the Materials Project"}, {"formula": "IrAs2", "space_group": "P2_1/c", "share_of_atoms": 0.25, "formation_energy_eV_per_atom": -0.555, "structure_is_from": "the Materials Project"}], "energy_above_that_mixture_meV_per_atom": 52}, "notes_on_the_results": {"notes": ["Through its 10 As, Sr shares faces with 6 Sr and 5 Ir, edges with 8 Sr, and corners with 4 Sr and 6 Ir. Through its 5 As, Ir shares faces with 5 Sr, edges with 4 Ir, and corners with 6 Sr and 4 Ir (Ir–As–Ir 127 to 133°).", "The relaxed crystal is itself among the listed phases, one from Alexandria.", "No lower state came from starting with parallel or opposed spins."]}, "run_times": {"relaxation_and_ground_state": ["The learned potential PET-MAD, first guess at the structure, which DFT may not use (8 atoms): 11 s on 4 vCPUs (AMD EPYC).", "r²SCAN single point, 8 runs (8 atoms): from 9 s (240 k-points, light settings) to 22 s (540 k-points) on 4 vCPUs (AMD EPYC), summing to 2.0 min.", "r²SCAN single point, 4 runs (16 atoms, spin-polarised, light settings): from 9 s (108 k-points) to 20 s (144 k-points) on 16 vCPUs (AMD EPYC), summing to 56 s.", "r²SCAN relaxation, 2 runs (8 atoms): 9 s (216 k-points, 5 steps) and 22 s (540 k-points, 6 steps) on 16 vCPUs (AMD EPYC).", "r²SCAN single point with band energies (8 atoms, 280 k-points, bands at 220 k-points): 10 s on 16 vCPUs (AMD EPYC).", "r²SCAN single point with density of states (8 atoms, 189 k-points, 1,512-point k-mesh for the density of states): 8 s on 16 vCPUs (AMD EPYC).", "r²SCAN+SOC single point with density of states (8 atoms, 189 k-points, 1,512-point k-mesh for the density of states): 38 s on 16 vCPUs (AMD EPYC).", "Together these used 47 vCPU-minutes."]}}